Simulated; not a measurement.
{"formula": "NdScO3", "space_group": "Pnma", "property": "relaxed structure and ground state", "method": {"name": "PBE0", "program": "our DFT code", "in_general": "The crystal is relaxed with density functional theory in our DFT code, a plane-wave PAW code, using PBE0, a hybrid functional with a quarter of exact exchange, with spin. DFT starts from a learned potential's guess (PET-MAD or PET-OMat) where that lies near the starting structure, and from the starting structure too where the guess goes far. A few collinear magnetic orders are tried wherever a moment survives, and the relaxation keeps the starting symmetry unless such an order lowers it. All this is at 0 K, for perfectly ordered crystals, without zero-point energy, spin–orbit coupling, a Hubbard U or long-range dispersion forces. Here r²SCAN relaxes each crystal first and searches its magnetic orders. PBE0 then relaxes it again on a coarser k-mesh, and its energy is corrected to the usual mesh by the change that r²SCAN shows between the two. In HSE06, where we tested it, that leaves an error of about 2 meV per atom in an insulator, and up to 20 in a metal. Where both functionals give a crystal no moments and a gap of over 0.15 eV, and r²SCAN shows that the coarser mesh displaces its structure, that is corrected in the same way.", "caveats": ["Holding 4f in the core can leave false steps in formation energy against La and Lu, which keep it in the valence. We haven't measured them in PBE0. A frozen 4f shell overstates the lanthanides' contraction. In our r²SCAN tests against measured cells, insulators' volumes were typically 2% too large with Pr or Nd and 1 to 2% too small with Dy to Tm, against 0.5% too large with Y, La or Lu.", "Our PAW files hold the 4f electrons of Nd in the core, as those of a trivalent ion, so its 4f moments and levels are left out unless a method treats that shell by name."]}, "notes": ["Nd is calculated as trivalent, with its 4f electrons held in the core, so their moment and levels are left out. Its PAW file is pslibrary's, regenerated by Quantum ESPRESSO 7.5's atomic code with an added f projector that was set by agreement with VASP.", "Holding 4f in the core can leave false steps in formation energy against La and Lu, which keep it in the valence. We haven't measured them in PBE0. A frozen 4f shell overstates the lanthanides' contraction. In our r²SCAN tests against measured cells, insulators' volumes were typically 2% too large with Pr or Nd and 1 to 2% too small with Dy to Tm, against 0.5% too large with Y, La or Lu."], "structure": {"cell": {"a": 5.791, "b": 8.008, "c": 5.57}, "sites": [["Nd", "4c", 0.0559, 0.25, 0.4842], ["Sc", "4a", 0, 0, 0], ["O", "4c", 0.4589, 0.25, 0.6087], ["O", "8d", 0.2003, 0.5576, 0.6993]], "relaxed_in": "PBE0", "starting_structure": "a measured one from the Crystallography Open Database", "before_relaxation": {"space_group": "Pnma", "cell": {"a": 5.777, "b": 8.007, "c": 5.581}, "sites": [["Nd", "4c", 0.0526, 0.25, 0.4872], ["Sc", "4a", 0, 0, 0], ["O", "4c", 0.4573, 0.25, 0.6056], ["O", "8d", 0.1961, 0.5573, 0.6983]]}}, "values": {"volume_Å3_per_atom": 12.92, "density_g_per_cm3": 6.1, "formation_energy_eV_per_atom": -3.658, "band_gap_eV": 6.93, "least_direct_gap_eV": 6.93, "magnetic_order_without_4f_moments": "none"}, "measured": ["Measured at an unlisted temperature: a = 5.777 Å, b = 8.007 Å and c = 5.581 Å (Liferovich and Mitchell, Journal of Solid State Chemistry 177, 2188, 2004; COD 1532827). The relaxed volume is 0.1% larger. In the measured cell, the relaxed fractional coordinates put every atom within 0.03 Å of its measured place."], "notes_on_the_results": {"notes": ["Relaxed NdScO₃: space group Pnma, 20 atoms in the primitive cell, 12.92 Å³ per atom, 6.10 g/cm³", "Neighbours: Nd has 8 O at 2.34 to 2.86 Å [1 more O at 3.35 Å]. Sc has 6 O (2 at 2.09 and 4 at 2.11 Å) [ScO₆ octahedron]. O1 has 2 Sc at 2.11 Å (144° apart) and 2 Nd at 2.34 and 2.43 Å. O2 has 2 Sc at 2.09 and 2.11 Å (146° apart) and 3 Nd (1 at 2.37, 1 at 2.62 and 1 at 2.86 Å). The shortest Nd–Sc distance is 3.26 Å and Nd–Nd 3.90 Å.", "Formation energy: −3.658 eV per atom, from double hcp Nd (space group P6_3/mmc), hcp Sc (space group P6_3/mmc, ferromagnetic in the lowest state that our search found in PBE0, unlike the real metal) and O₂ molecules.", "Magnetism: no moments. Nd's 4f moment is left out, since its 4f electrons are held in the core.", "r²SCAN had relaxed the crystal to 12.98 Å³ per atom.", "Band gap (PBE0): 6.93 eV, direct, at Γ. On this structure r²SCAN's gap is 4.94 eV, and direct."]}, "run_times": {"this_calculation": ["The learned potential PET-OMat, first guess at the structure, which DFT may not use (20 atoms): 8 s on 4 vCPUs (AMD EPYC).", "Our DFT code, r²SCAN single point, 4 runs (20 atoms): from 11 s (18 k-points) to 39 s (150 k-points) on 4 vCPUs, summing to 1.7 min.", "Our DFT code, r²SCAN relaxation (20 atoms, 36 k-points, 7 steps): 43 s on 4 vCPUs (AMD EPYC).", "Our DFT code, PBE0 relaxation (20 atoms, 18 k-points, 4 steps): 2.2 min on 16 vCPUs (Intel Xeon).", "Our DFT code, r²SCAN single point with band energies (20 atoms, 36 k-points, bands at 72 k-points): 6 s on 16 vCPUs (AMD EPYC).", "Our DFT code, r²SCAN single point with band energies (20 atoms, 36 k-points, bands at 4 k-points): 8 s on 4 vCPUs (AMD EPYC).", "Our DFT code, PBE0 single point with band energies (20 atoms, 24 k-points, bands at 2 k-points): 42 s on 16 vCPUs (AMD EPYC).", "Together these used 60 vCPU-minutes."]}}